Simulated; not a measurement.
{"formula": "V3W(PO4)6", "space_group": "P1", "property": "electronic permittivity and Born charges", "method": {"name": "HSE06 perturbation theory, with the ions held, on the structure from r²SCAN+U (U = 1 eV on V and 3 eV on W), in its magnetic order", "program": "dft", "known_error": "In our tests of HSE06 on 15 magnetic insulators, beside four in which it gave no value or didn't finish, the electronic permittivity was typically 6% from the measured one, and no crystal's mean error was much over 10%, except in two compounds of Eu, whose values were 20 and 51% too high."}, "notes": ["The indices and the reflectance, at normal incidence, hold well below the gap and above the vibrations, and the polarisability is by Clausius and Mossotti's relation. A single permittivity is a mean over directions, and the single index and the reflectance follow from the mean electronic permittivity. The principal indices are listed lowest first, and the birefringence is their spread.", "Tensors have x along a and y in the plane of a and b, and a Born tensor is that of the atom at its site's listed position, with a row for each direction of the field. An element's sites are numbered in the structure's order.", "The structure's stability wasn't tested in HSE06.", "The values leave out spin–orbit coupling.", "The remaining notes are on the crystal's structure and ground state.", "r²SCAN+U can choose the wrong magnetic order, or give one to a crystal that really has none.", "A U can give moments to a compound with one d electron that really has none, as it does the metal SrVO₃, and VO₂, whose ions really pair.", "With a U, an order of the d orbitals can distort a crystal far more than it really does."], "caution": "Some of these results are doubtful; see the notes after them.", "structure": {"cell": {"a": 8.383, "b": 8.405, "c": 8.706, "alpha": 90.58, "beta": 118.34, "gamma": 119.71}, "sites": [["V", "1a", 0, 0, 0], ["V", "1a", 0.0002, 0.4972, 0.5109], ["V", "1a", 0.5724, 0.28, 0.8621], ["W", "1a", 0.567, 0.7779, 0.3551], ["P", "1a", 0.0553, 0.3837, 0.1762], ["P", "1a", 0.0745, 0.1786, 0.691], ["P", "1a", 0.5014, 0.8866, 0.6927], ["P", "1a", 0.5037, 0.1099, 0.1779], ["P", "1a", 0.7863, 0.6042, 0.6864], ["P", "1a", 0.7931, 0.669, 0.1845], ["O", "1a", 0.0403, 0.1968, 0.1594], ["O", "1a", 0.0422, 0.1622, 0.8493], ["O", "1a", 0.0665, 0.4393, 0.35], ["O", "1a", 0.105, 0.3639, 0.6552], ["O", "1a", 0.26, 0.1659, 0.7202], ["O", "1a", 0.2818, 0.5495, 0.2097], ["O", "1a", 0.2929, 0.7285, 0.6717], ["O", "1a", 0.296, 0.0961, 0.1346], ["O", "1a", 0.4697, 0.9144, 0.2101], ["O", "1a", 0.4931, 0.8403, 0.5139], ["O", "1a", 0.5308, 0.0825, 0.7154], ["O", "1a", 0.534, 0.1202, 0.02], ["O", "1a", 0.6167, 0.446, 0.7135], ["O", "1a", 0.6269, 0.4756, 0.0274], ["O", "1a", 0.6432, 0.7212, 0.2014], ["O", "1a", 0.6523, 0.634, 0.5023], ["O", "1a", 0.6971, 0.8971, 0.8531], ["O", "1a", 0.699, 0.2684, 0.3568], ["O", "1a", 0.8569, 0.0033, 0.5124], ["O", "1a", 0.8855, 0.3908, 0.0074], ["O", "1a", 0.917, 0.5434, 0.6575], ["O", "1a", 0.9239, 0.6537, 0.369], ["O", "1a", 0.941, 0.8303, 0.1441], ["O", "1a", 0.948, 0.7963, 0.8371]], "relaxed_in": "r²SCAN+U (U = 1 eV on V and 3 eV on W)", "starting_structure": "a calculated one from the Materials Project"}, "values": {"electronic_permittivity": 3.6, "refractive_index": 1.9, "principal_refractive_indices": [1.869, 1.892, 1.931], "birefringence": 0.061, "reflectance_below_the_gap": 0.096, "electronic_polarisability_Å3_per_formula_unit": 49.2, "electronic_permittivity_tensor": [[3.7, -0.05, -0.03], [-0.05, 3.59, 0.03], [-0.03, 0.03, 3.51]], "born_charges_e": [{"site": "V1", "mean": 5.86, "tensor": [[6.33, 0.74, 0.49], [-0.64, 5.46, -0.09], [0.5, 0.18, 5.8]]}, {"site": "V2", "mean": 6.0, "tensor": [[6.46, 0.23, -0.71], [-0.34, 5.69, 0.11], [-0.36, -0.13, 5.86]]}, {"site": "V3", "mean": 5.99, "tensor": [[6.16, 0.28, -0.46], [-0.86, 5.95, 0.53], [-0.24, 0.24, 5.86]]}, {"site": "W", "mean": 8.0, "tensor": [[8.07, 0.19, 0.11], [-0.43, 7.99, 0.17], [-0.1, -0.11, 7.93]]}, {"site": "P1", "mean": 5.06, "tensor": [[5.52, -0.29, -0.22], [0.77, 4.8, 0.53], [0.13, 1.63, 4.84]]}, {"site": "P2", "mean": 5.01, "tensor": [[4.88, -0.27, 0.8], [0.94, 5.38, 0.11], [0.98, -0.8, 4.77]]}, {"site": "P3", "mean": 5.2, "tensor": [[5.89, -0.87, -0.25], [0.14, 4.82, 0.55], [0, 1.67, 4.88]]}, {"site": "P4", "mean": 5.02, "tensor": [[5.33, -0.45, 0.8], [0.59, 5.21, -0.32], [1.37, -1.28, 4.52]]}, {"site": "P5", "mean": 5.03, "tensor": [[5.19, -0.98, -0.12], [0.09, 5.3, -0.78], [-1.56, -0.51, 4.61]]}, {"site": "P6", "mean": 4.94, "tensor": [[5.03, -0.84, -0.61], [0.08, 5.12, -0.24], [-1.76, 0.06, 4.66]]}, {"site": "O1", "mean": -2.24, "tensor": [[-2.27, 1.45, 0.69], [1.19, -2.75, -0.87], [0.94, -1.51, -1.7]]}, {"site": "O2", "mean": -2.1, "tensor": [[-1.49, -0.47, 0.47], [-0.71, -2.22, 1.31], [0.71, 1.24, -2.58]]}, {"site": "O3", "mean": -2.43, "tensor": [[-3.21, -0.03, 2.1], [-0.3, -1.12, 0.14], [1.67, -0.19, -2.96]]}, {"site": "O4", "mean": -2.37, "tensor": [[-1.55, 1.04, -0.52], [1.02, -3.86, 1.14], [-0.75, 1.54, -1.72]]}, {"site": "O5", "mean": -2.33, "tensor": [[-4.16, -0.23, -1.23], [-0.52, -1.18, -0.26], [-1.59, -0.14, -1.66]]}, {"site": "O6", "mean": -2.62, "tensor": [[-2.57, -1.93, -1.07], [-1.73, -3.32, -1.34], [-1.08, -1.68, -1.96]]}, {"site": "O7", "mean": -2.27, "tensor": [[-2.3, -1.38, -0.63], [-1.29, -2.8, -1.06], [-0.81, -1.4, -1.7]]}, {"site": "O8", "mean": -2.59, "tensor": [[-4.6, -0.47, -1.58], [-0.38, -1.22, -0.17], [-2.08, -0.15, -1.95]]}, {"site": "O9", "mean": -2.61, "tensor": [[-1.71, 1.36, -0.74], [1.34, -4.13, 1.55], [-1.0, 1.93, -1.98]]}, {"site": "O10", "mean": -2.46, "tensor": [[-3.29, 0.05, 2.04], [0.02, -1.04, -0.11], [1.95, -0.14, -3.05]]}, {"site": "O11", "mean": -2.58, "tensor": [[-2.65, 1.95, 1.1], [1.58, -3.16, -1.09], [1.06, -1.57, -1.93]]}, {"site": "O12", "mean": -2.1, "tensor": [[-1.68, -0.51, 0.61], [-0.78, -2.29, 1.29], [0.63, 1.14, -2.34]]}, {"site": "O13", "mean": -2.27, "tensor": [[-1.5, -0.83, 0.34], [-1.12, -3.63, 1.14], [0.87, 1.55, -1.67]]}, {"site": "O14", "mean": -2.33, "tensor": [[-1.72, 0.89, 1.08], [0.71, -2.48, -1.48], [0.93, -1.44, -2.79]]}, {"site": "O15", "mean": -2.56, "tensor": [[-4.56, 0.43, 1.65], [0.63, -1.12, -0.23], [2.1, -0.14, -1.98]]}, {"site": "O16", "mean": -2.41, "tensor": [[-1.67, 1.18, -1.14], [0.94, -2.78, 1.81], [-0.67, 1.58, -2.77]]}, {"site": "O17", "mean": -2.33, "tensor": [[-3.18, -0.03, -1.69], [0, -1.16, -0.07], [-1.56, -0.2, -2.65]]}, {"site": "O18", "mean": -2.08, "tensor": [[-1.5, -0.57, -0.76], [-0.69, -2.27, -1.4], [-0.75, -0.92, -2.46]]}, {"site": "O19", "mean": -2.39, "tensor": [[-1.59, -0.91, -1.09], [-1.03, -2.71, -1.84], [-1.0, -1.49, -2.87]]}, {"site": "O20", "mean": -2.09, "tensor": [[-2.51, 0.14, -1.38], [-0.19, -1.15, -0.26], [-1.39, -0.01, -2.59]]}, {"site": "O21", "mean": -2.55, "tensor": [[-4.51, 0.39, 1.49], [0.7, -1.28, -0.23], [1.81, -0.04, -1.87]]}, {"site": "O22", "mean": -2.07, "tensor": [[-1.59, 0.81, -0.76], [0.64, -2.18, 1.34], [-0.34, 0.99, -2.45]]}, {"site": "O23", "mean": -2.25, "tensor": [[-1.5, -0.89, 0.42], [-0.96, -3.58, 1.19], [0.66, 1.4, -1.66]]}, {"site": "O24", "mean": -2.09, "tensor": [[-1.57, 0.81, 0.75], [0.57, -2.27, -1.07], [0.75, -1.28, -2.44]]}]}, "ground_state": {"method": "r²SCAN+U", "program": "dft", "energy_above_hull_meV_per_atom": 1, "magnetic_order": "ferromagnetic", "kind_of_order_is_decided_in_this_method": false}, "notes_on_the_results": {"notes": ["Where the gap without exact exchange is narrow or closed, as it is here, HSE06's electronic permittivity can be far off.", "The remaining notes are on the crystal's structure and ground state.", "The crystal's relaxation began in space group R3 with 34 atoms in the primitive cell, and didn't keep that symmetry."]}, "run_times": {"this_property": ["HSE06 single point (34 atoms, 3×3×3 k-mesh, spin-polarised): 52 min on 16 vCPUs (Intel Xeon).", "HSE06 DFPT permittivity and Born charges with their ground state (34 atoms, 3×3×3 k-mesh, further k-points of its own for the field's response, spin-polarised): 45 min on 32 vCPUs (Intel Xeon).", "Together these used 38 vCPU-hours."]}}